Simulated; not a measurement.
{"formula": "Ti2Ni2SnSb", "space_group": "R3m", "property": "plasma frequency and Fermi velocity", "method": {"name": "r²SCAN", "program": "The DFT code and BoltzTraP2 26.3.1", "known_error": "In our tests on 28 metals, its plasma frequencies missed the measured ones by 13% in the median and were mostly too high, most of all in the magnets Fe and FeSn, at 1.7 and 2.6 times the measured."}, "notes": ["BoltzTraP2 interpolated the bands from 213 irreducible k-points. The sums over the Fermi surface are at 300 K, without spin–orbit coupling. The plasma frequency is Drude's, unscreened. All electrons are taken to have one mean free path λ, which isn't calculated. Correlations that make electrons heavier are left out."], "values": {"plasma_frequency_eV": 2.73, "rms_fermi_velocity_1e5_m_per_s": 2.92, "resistivity_times_mean_free_path_1e-16_ohm_m2": 20.0, "lowest_plasma_frequency_eV": 2.65, "highest_plasma_frequency_eV": 2.87, "resistivity_times_mean_free_path_along_best_axis_1e-16_ohm_m2": 18.1, "resistivity_times_mean_free_path_along_worst_axis_1e-16_ohm_m2": 21.1}, "structure": {"cell": {"a": 4.177, "c": 20.449}, "sites": [["Ti", "3a", 0, 0, 0], ["Ti", "3a", 0, 0, 0.4969], ["Ni", "3a", 0, 0, 0.1243], ["Ni", "3a", 0, 0, 0.6223], ["Sn", "3a", 0, 0, 0.7484], ["Sb", "3a", 0, 0, 0.2483]], "relaxed_in": "r²SCAN", "starting_structure": "a calculated one, made by putting other elements into a structure from the Materials Project or the Crystallography Open Database and relaxing it with the learned potential PET-OMat"}, "ground_state": {"method": "r²SCAN", "program": "dft", "energy_above_hull_meV_per_atom": 13, "magnetic_order": "none"}, "notes_on_the_results": {"notes": ["The plasma frequency is 2.65 eV in the ab plane and 2.87 along c, with a root mean square of 2.73. On their own k-mesh, these sums have 0.57 states per eV and atom at the Fermi level.", "The resistivity times λ is 21.1 × 10⁻¹⁶ Ω m² in the ab plane and 18.1 along c, with a harmonic mean of 20.0."]}, "run_times": {"this_property": ["r²SCAN single point with band energies, 3 runs (6 atoms, 500 k-points): from 20 s (bands at 98 k-points) to 26 s (bands at 320 k-points) on 4 vCPUs (AMD EPYC), summing to 71 s.", "BoltzTraP2, band interpolation and Boltzmann transport, 2 runs (6 atoms, 4 bands): 3 s (98 irreducible k-points) and 3 s (213 irreducible k-points) on 4 vCPUs (AMD EPYC).", "Together these used 5.1 vCPU-minutes."]}}